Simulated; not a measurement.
{"material": "amorphous Si₇₈Ca₂₂ oxynitride with 65% N", "family": "silicate glasses and oxynitrides", "design": {"base": "Si", "second": "Ca", "second_percent": 22, "third": null, "third_percent": 0, "fourth": null, "fourth_percent": 0, "nitrogen": 65}, "nominal_atomic_percent": {"Ca": 9.39, "N": 37.26, "O": 20.06, "Si": 33.29}, "method": "One cell of this glass, which learned potentials quenched from the melt and DFT then relaxed. One cell's values scatter about the glass's. Springs kept the hot anions from pairing. So fast a quench leaves more disorder than a real glass has, and the composition may really crystallise or unmix. VASP then calculated the cells in r²SCAN+rVV10 at one k-point, without spin. A cell counts as relaxed if no force is over 0.15 eV/Å. A learned potential proposes how the ions follow a strain or a field, and directions in which it slides are pinned. That can leave one cell's modulus a fifth too high. The moduli are Voigt's averages, an upper bound. Neighbours are counted within 1.32 times the cation's usual distance to its three nearest anions, and their means are over the cations. The mean bond length averages each kind of bond's median. The formation energy is from the elements' crystals and molecules, whose runs had their own cutoff and k-meshes, with no correction. The electrons' responses are plain r²SCAN's. The spectrum is of independent electrons on a finer mesh, with the empty bands raised by HSE06's shift. Tauc's line is fitted where α is 30,000 to 200,000 per cm, and no gap is given where it ends well below the cells' lowest transitions. The index is at 633 nm, from ε∞ in a finite field, with that spectrum's dispersion.", "check_against_measurements": {"summary": "Against measurements on dense films and bulk glasses of oxides and oxynitrides, this method's mean error, and its root-mean-square error in a change, were: density 1% low and 5% (45 cases); Young's modulus 18% low and 21% (29 cases); index 1% high and 3% (34 cases); dielectric constant κ 3% low and 37% (76 cases); Tauc gap 13% low and 23% (31 cases, and 1 with no value). Over amorphous materials of all sorts, they were 1% high and 2% for 50 bond lengths, and 1% high and 13% for 53 coordination numbers. No formation energy or thermal conductivity was compared.", "properties": {"density": {"bar": "met", "least_change_taken_as_resolved": "12%"}, "Young's modulus": {"bar": "missed, with an error in a change of 21% (23% among films), against a bar of 11% and 64% for predicting no change", "least_change_taken_as_resolved": "26%"}, "refractive index": {"bar": "missed, with an error in a change of 4.1% among films, against a bar of 3.5% and 19% for predicting no change", "least_change_taken_as_resolved": "7%"}, "dielectric constant κ": {"bar": "missed, with an error in a change of 37% (45% among films), against a bar of 15% and 90% for predicting no change", "least_change_taken_as_resolved": "45%"}, "Tauc gap": {"bar": "missed, with an error in a change of 23%, against a bar of 9% and 39% for predicting no change", "least_change_taken_as_resolved": "26%"}, "mean bond length": {"bar": "missed, with an error in a change of 2.7% among films, against a bar of 2% and 22% for predicting no change", "least_change_taken_as_resolved": "4%"}, "mean coordination number": {"bar": "missed, with an error in a change of 13% (15% among films), against a bar of 10% and 69% for predicting no change", "least_change_taken_as_resolved": "17%"}}}, "atoms_in_the_cell": {"Ca": 9, "N": 36, "O": 19, "Si": 32}, "density_g_per_cm3": 2.978, "youngs_modulus_gpa": 148.746, "mean_coordination": 4.537, "mean_bond_length_angstrom": 1.956, "formation_energy_ev_per_atom": -1.789, "static_dielectric_constant": 8.868, "refractive_index": 1.906, "tauc_gap_ev": 4.604, "bulk_modulus_gpa": 102.962, "shear_modulus_gpa": 59.063, "electronic_dielectric_constant": 3.535, "hse06_gap_between_levels_at_gamma_ev": 3.834, "failures": [], "structure_from_the_learned_potential": {"cubic_cell_side_angstrom": 10.5, "positions_angstrom": {"Ca": [[3.048, 9.123, 9.096], [1.192, 8.916, 5.924], [8.997, 1.061, 6.276], [9.372, 3.825, 1.9], [7.07, 4.901, 7.587], [3.678, 3.993, 4.823], [6.17, 3.165, 10.276], [1.488, 5.816, 6.958], [1.935, 1.966, 7.124]], "N": [[0.609, 0.385, 2.518], [10.093, 3.265, 7.002], [7.291, 2.727, 1.897], [5.033, 4.673, 8.97], [1.852, 1.631, 4.81], [6.66, 7.908, 0.883], [6.73, 9.111, 4.375], [3.915, 5.489, 6.605], [4.718, 7.335, 9.953], [1.916, 2.228, 0.431], [10.137, 8.388, 8.245], [2.25, 7.966, 0.724], [10.056, 8.446, 2.063], [6.764, 2.608, 6.855], [9.536, 9.502, 4.739], [5.102, 1.449, 8.993], [5.685, 3.403, 4.112], [9.824, 2.691, 4.073], [5.63, 0.801, 2.945], [4.651, 8.632, 2.568], [0.633, 10.059, 10.364], [10.405, 6.989, 0.087], [6.29, 9.339, 8.942], [6.616, 6.531, 3.353], [9.578, 1.731, 0.65], [2.794, 5.156, 0.244], [4.081, 2.763, 6.787], [0.801, 5.85, 2.193], [8.351, 3.305, 9.189], [0.88, 4.473, 4.891], [8.037, 4.429, 5.247], [2.329, 3.94, 8.354], [8.267, 0.067, 2.569], [7.349, 0.884, 10.411], [4.726, 10.032, 0.497], [9.379, 6.116, 3.547]], "O": [[8.018, 7.098, 5.623], [7.785, 6.962, 9.075], [8.339, 5.886, 1.282], [5.649, 5.367, 0.973], [7.403, 1.399, 4.728], [2.921, 7.907, 7.14], [1.33, 10.403, 7.791], [2.385, 9.505, 4.218], [9.708, 5.645, 8.196], [4.504, 2.838, 1.638], [1.158, 6.971, 4.969], [2.138, 3.284, 2.86], [5.336, 0.145, 6.713], [9.441, 0.683, 8.559], [0.263, 4.019, 9.887], [3.119, 0.798, 2.414], [7.742, 9.467, 6.725], [4.465, 7.389, 4.851], [5.581, 7.852, 7.023]], "Si": [[4.947, 8.344, 0.907], [1.922, 0.381, 3.686], [9.725, 3.793, 5.404], [5.831, 2.541, 2.714], [4.177, 7.135, 6.444], [9.761, 3.98, 8.525], [1.732, 6.364, 0.849], [7.936, 5.977, 4.405], [5.335, 1.768, 7.336], [0.598, 0.996, 0.868], [1.892, 3.793, 9.934], [6.864, 2.97, 5.221], [8.672, 1.698, 9.623], [3.912, 4.189, 7.738], [5.854, 0.248, 9.832], [9.515, 7.075, 9.055], [2.951, 2.388, 1.766], [5.595, 7.918, 3.836], [6.806, 6.368, 1.648], [8.059, 1.282, 1.433], [9.746, 9.825, 3.058], [8.154, 8.715, 5.31], [6.519, 7.817, 9.668], [9.732, 6.737, 1.895], [7.003, 0.17, 3.717], [6.18, 9.369, 7.242], [0.564, 5.918, 3.951], [4.473, 5.621, 10.228], [0.644, 8.556, 0.711], [1.004, 2.881, 4.094], [0.076, 9.933, 8.709], [4.516, 10.32, 2.198]]}}, "structure_relaxed_by_dft": {"cubic_cell_side_angstrom": 10.485, "positions_angstrom": {"Ca": [[3.052, 9.124, 9.079], [1.218, 8.918, 5.91], [9.018, 1.047, 6.257], [9.354, 3.818, 1.88], [7.074, 4.893, 7.58], [3.665, 4.01, 4.814], [6.159, 3.152, 10.264], [1.485, 5.834, 6.95], [1.931, 1.979, 7.111]], "N": [[0.602, 0.379, 2.511], [10.07, 3.253, 6.987], [7.28, 2.73, 1.901], [5.029, 4.649, 8.954], [1.822, 1.608, 4.811], [6.636, 7.897, 0.884], [6.723, 9.099, 4.386], [3.914, 5.482, 6.594], [4.704, 7.316, 9.919], [1.91, 2.233, 0.43], [10.139, 8.375, 8.218], [2.275, 7.953, 0.716], [10.032, 8.438, 2.043], [6.741, 2.603, 6.861], [9.526, 9.502, 4.734], [5.058, 1.437, 8.975], [5.668, 3.398, 4.123], [9.805, 2.702, 4.047], [5.619, 0.803, 2.948], [4.65, 8.619, 2.572], [0.651, 10.047, 10.338], [10.424, 6.969, 0.083], [6.279, 9.329, 8.937], [6.612, 6.524, 3.35], [9.557, 1.715, 0.643], [2.801, 5.141, 0.248], [4.066, 2.763, 6.763], [0.812, 5.841, 2.194], [8.338, 3.309, 9.173], [0.897, 4.464, 4.898], [8.018, 4.423, 5.248], [2.318, 3.956, 8.338], [8.247, 0.063, 2.566], [7.316, 0.9, 10.395], [4.706, 10.018, 0.505], [9.368, 6.095, 3.541]], "O": [[8.021, 7.089, 5.623], [7.787, 6.958, 9.063], [8.335, 5.879, 1.272], [5.649, 5.358, 0.964], [7.405, 1.399, 4.733], [2.922, 7.9, 7.14], [1.32, 10.405, 7.762], [2.401, 9.483, 4.188], [9.706, 5.635, 8.178], [4.506, 2.84, 1.634], [1.134, 6.968, 4.974], [2.149, 3.276, 2.87], [5.321, 0.135, 6.693], [9.422, 0.68, 8.549], [0.26, 4.009, 9.879], [3.111, 0.809, 2.411], [7.744, 9.461, 6.732], [4.458, 7.38, 4.853], [5.587, 7.83, 7.024]], "Si": [[4.906, 8.321, 0.905], [1.912, 0.376, 3.672], [9.707, 3.787, 5.394], [5.822, 2.547, 2.72], [4.181, 7.123, 6.445], [9.752, 3.971, 8.512], [1.733, 6.352, 0.84], [7.926, 5.965, 4.403], [5.308, 1.758, 7.321], [0.596, 0.994, 0.867], [1.893, 3.792, 9.921], [6.849, 2.962, 5.228], [8.648, 1.702, 9.608], [3.907, 4.182, 7.721], [5.823, 0.247, 9.822], [9.519, 7.065, 9.039], [2.952, 2.393, 1.756], [5.59, 7.908, 3.837], [6.802, 6.366, 1.642], [8.037, 1.277, 1.433], [9.726, 9.805, 3.046], [8.151, 8.707, 5.316], [6.506, 7.805, 9.656], [9.728, 6.725, 1.894], [6.99, 0.171, 3.721], [6.176, 9.357, 7.241], [0.567, 5.902, 3.946], [4.472, 5.61, 10.204], [0.664, 8.551, 0.714], [1.001, 2.875, 4.088], [0.077, 9.92, 8.696], [4.506, 10.303, 2.206]]}}, "run_times": ["melt and quench on the learned potential PET-MAD-S 1.6 (with VASP's single points, to correct its pressure), 6 runs (96 to 103 atoms): 5,459 to 11,321 s each on 4 vCPUs (AMD EPYC).", "r²SCAN+rVV10 relaxation in VASP, 6 runs (96 to 103 atoms): 210 to 509 s each on 16 vCPUs (AMD EPYC, Intel Xeon).", "r²SCAN response to a field in VASP, 4 runs (96 to 103 atoms): 628 to 2,612 s each on 16 vCPUs (AMD EPYC, Intel Xeon).", "r²SCAN+rVV10 force constants in VASP, 4 runs (96 to 103 atoms): 321 to 464 s each on 16 vCPUs (AMD EPYC, Intel Xeon).", "r²SCAN+rVV10 elastic constants in VASP, 6 runs (96 to 103 atoms): 476 to 1,169 s each on 16 vCPUs (AMD EPYC, Intel Xeon).", "HSE06 levels in VASP, 4 runs (96 to 103 atoms): 105 to 141 s each on 16 vCPUs (AMD EPYC, Intel Xeon).", "r²SCAN optical spectrum in VASP, 4 runs (96 to 103 atoms): 351 to 578 s each on 16 vCPUs (AMD EPYC, Intel Xeon)."]}